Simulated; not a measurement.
{"formula": "Cs2(OH)At", "space_group": "P2_1/m", "property": "spin–orbit splittings at the band edges", "method": {"name": "r²SCAN with spin–orbit coupling", "program": "dft", "known_error": "In our tests on 11 semiconductors with no atom heavier than tellurium, r²SCAN's split-off energies were typically 5% under the measured ones (in Carrier and Wei, arXiv:cond-mat/0403409), while its gaps are usually too narrow, and its spin splittings have had only one test against measurement (Sakano et al., arXiv:1205.3005)."}, "notes": ["The bands, and so the gap, were made self-consistent with spin–orbit coupling, with no atom moved.", "The crystal has an inversion, which with time reversal keeps every level twofold, so no band's spins are split.", "The remaining notes are on the crystal's structure and ground state.", "Nearly all the compounds of At from which the hull is built are copies of like elements' compounds, so a missing competing phase is likelier than usual.", "Spin–orbit coupling, left out unless a result names it, is strong in At. In our r²SCAN tests it raised four astatides' formation energies by 0.2 eV per At atom, lowered KAtF₄'s by as much, and narrowed the astatides' gaps by up to 0.9 eV.", "The gap in r²SCAN+rVV10 is typically 20 to 30% too narrow, by our tests.", "With spin–orbit coupling a gap in r²SCAN+rVV10 is usually too narrow, so it needn't be nearer the real one than the gap without."], "values": {"r²SCAN_gap_without_the_coupling_eV": 3.46, "r²SCAN_gap_with_the_coupling_eV": 2.95, "valence_top_at": "Γ", "conduction_bottom_at": "Γ", "valence_spin_splitting_meV": 0, "valence_spin_splitting_coefficient_α_eV_Å": 0, "conduction_spin_splitting_meV": 0, "conduction_spin_splitting_coefficient_α_eV_Å": 0}, "structure": {"cell": {"a": 7.803, "b": 4.682, "c": 10.081, "beta": 109.5}, "sites": [["Cs", "2e", 0.1917, 0.25, 0.3639], ["Cs", "2e", 0.2053, 0.25, 0.9688], ["O", "2e", 0.8231, 0.25, 0.8373], ["H", "2e", 0.6917, 0.25, 0.8006], ["At", "2e", 0.6635, 0.25, 0.3015]], "relaxed_in": "r²SCAN+rVV10", "starting_structure": "a guess, made by putting other elements into another crystal's structure, with its cell estimated from like compounds, by learned potentials and a fit to DFT's volumes"}, "ground_state": {"method": "r²SCAN+rVV10", "program": "dft", "energy_above_hull_meV_per_atom": 23, "magnetic_order": "none"}, "notes_on_the_results": {"notes": ["Without the coupling, neither edge is a threefold level that lies clear of the other bands, so no split-off energy is given."]}, "run_times": {"this_property": ["r²SCAN single point, 2 runs (10 atoms): 15 s (32 k-points) and 40 s (120 k-points) on 4 vCPUs (Intel Xeon).", "r²SCAN single point with band energies (10 atoms, 32 k-points, bands at 71 k-points): 12 s on 16 vCPUs (Intel Xeon).", "r²SCAN single point with band energies (10 atoms, 32 k-points, bands at 20 k-points): 22 s on 4 vCPUs (Intel Xeon).", "r²SCAN+SOC single point with band energies (10 atoms, 32 k-points, with a search for the band edges over many further k-points): 5.2 min on 16 vCPUs (Intel Xeon).", "Together these used 91 vCPU-minutes."]}}